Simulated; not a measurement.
{"material": "amorphous Ge₅Se₉₅", "nominal_atomic_percent": {"Ge": 5.0, "Se": 95.0}, "how_its_cells_were_made": "A learned potential (a NEP) cooled 6 melts of about 100 atoms (starting temperature 1200 K) at 0.7 K/ps, under 0.3 GPa, and another, PET-MAD, annealed them. VASP, in r²SCAN+rVV10 without spin, then relaxed each glass's atoms and volume at 0 K. The melts were cooled under a load, which was chosen to bring six trial glasses near their measured densities. So fast a quench leaves more disorder than a real glass has, and the composition may really crystallise or unmix.", "cell": "Number 2 of 6. One cell's values scatter about the glass's.", "atoms_in_the_cell": {"Ge": 5, "Se": 95}, "structure": {"method": "A learned potential's quench, last relaxed in r²SCAN+rVV10 by our DFT code.", "cubic_cell_side_angstrom": 14.574, "positions_angstrom": {"Ge": [[3.45, 7.82, 4.38], [8.68, 11.32, 4.0], [7.29, 14.38, 2.83], [1.0, 10.85, 12.91], [1.66, 14.14, 12.77]], "Se": [[1.42, 0.89, 2.42], [7.58, 2.62, 0.45], [14.2, 5.41, 2.26], [6.21, 1.55, 12.17], [7.13, 5.87, 13.52], [10.72, 6.48, 3.19], [4.77, 2.37, 2.66], [11.73, 9.31, 11.14], [8.48, 10.06, 13.01], [9.24, 7.65, 1.53], [9.54, 3.7, 1.1], [5.24, 9.4, 8.33], [12.6, 2.4, 8.43], [11.05, 13.39, 11.01], [11.94, 1.49, 14.0], [10.07, 8.47, 5.48], [13.3, 4.66, 8.39], [10.22, 1.02, 11.12], [2.3, 9.93, 4.57], [3.19, 2.12, 14.33], [1.47, 13.58, 6.07], [13.18, 10.9, 10.31], [9.42, 6.45, 12.96], [0.75, 0.75, 9.61], [1.47, 4.31, 3.19], [1.89, 3.35, 7.3], [3.33, 11.19, 13.4], [1.74, 8.76, 7.22], [6.12, 6.26, 2.6], [4.46, 2.99, 12.5], [5.62, 14.14, 10.86], [1.83, 5.53, 13.76], [11.72, 0.35, 2.8], [13.06, 1.78, 1.48], [14.26, 12.33, 3.75], [3.53, 0.44, 3.37], [0.29, 12.18, 7.69], [14.02, 5.06, 13.84], [3.28, 14.2, 7.38], [10.13, 12.61, 9.0], [10.3, 3.13, 4.57], [10.92, 3.63, 13.79], [9.2, 7.27, 9.44], [2.12, 6.2, 11.53], [10.81, 10.26, 4.13], [0.86, 10.22, 10.6], [12.94, 5.4, 4.83], [12.24, 2.12, 10.78], [0.22, 8.84, 13.97], [9.66, 5.45, 10.88], [0.55, 2.3, 4.09], [9.11, 2.08, 6.25], [2.67, 6.96, 2.24], [11.81, 5.69, 6.95], [2.2, 10.2, 2.14], [9.09, 5.23, 4.34], [1.59, 12.64, 2.41], [12.82, 11.78, 6.64], [12.43, 12.75, 2.3], [7.37, 10.99, 2.04], [3.87, 8.77, 10.14], [7.33, 10.56, 5.83], [5.32, 8.63, 11.96], [5.72, 12.56, 2.73], [14.35, 12.8, 13.37], [11.38, 13.55, 7.25], [9.22, 3.33, 8.27], [5.72, 11.69, 8.76], [6.12, 5.54, 7.72], [7.33, 12.01, 13.43], [2.35, 13.87, 10.51], [5.07, 4.61, 5.74], [13.97, 8.58, 6.6], [4.69, 7.16, 0.99], [7.98, 0.31, 0.6], [4.03, 2.67, 6.49], [3.47, 13.47, 14.15], [1.1, 1.8, 13.3], [11.35, 8.08, 9.09], [9.12, 9.82, 7.19], [5.14, 12.85, 6.81], [7.7, 13.28, 11.38], [9.04, 13.66, 4.28], [11.17, 8.52, 0.38], [6.93, 3.62, 8.73], [1.79, 2.89, 9.58], [5.96, 6.32, 11.6], [13.5, 5.03, 11.51], [14.5, 9.62, 1.57], [10.44, 10.63, 14.39], [5.87, 7.97, 4.22], [2.76, 6.8, 6.46], [6.53, 1.71, 4.05], [14.08, 7.52, 4.5], [0.01, 7.1, 11.04]]}}, "density": {"method": "The volume that VASP's r²SCAN+rVV10 gave after the learned potential's quench.", "known_error": "It was about 4% under the measured density in 32 chalcogenide glasses and films.", "g_per_cm3": 4.22}, "thermal_conductivity": {"method": "Calculated by the harmonic theory of Allen and Feldman, in r²SCAN+rVV10 without spin, by our plane-wave PAW DFT code. That relaxed the cell's atoms again at its volume, to 0.003 eV/Å, and found its force constants by perturbation theory, at 300 eV and Γ. They were interpolated to 4×4×4 wavevectors, with the long-ranged forces of the Born charges. A mode's diffusivity sums its couplings to the others by the heat flux, and we gave that sum's delta function a Gaussian's standard deviation of 0.35 meV, which is four spacings of the lower half of the modes. The modes have Bose–Einstein statistics, and the structure is frozen at every temperature. Anharmonicity, the long free paths of sound waves, any electrons' heat and a film's interfaces are left out.", "known_error": "It usually reads low, and it failed its check on changes. For about 35 chalcogenide glasses and films at room temperature, it gave a median of about 0.75 of the measured value, and 0.6 to 1.15 for eight in ten. Most bulk selenides read about 0.7, as did Ge₂Sb₂Te₅, the best-measured film, while one laboratory's films and two Te-rich glasses mostly read high. It followed the changes among bulk Ge–Ga–Se glasses, but among like tellurides it did worse than assuming none. Other temperatures are unchecked, and many such glasses soften or crystallise below 600 K.", "at_300_k_w_per_m_k": 0.136, "along_x_y_and_z_at_300_k_w_per_m_k": [0.125, 0.136, 0.147], "by_temperature_w_per_m_k": {"100 K": 0.126, "150 K": 0.132, "200 K": 0.134, "250 K": 0.135, "300 K": 0.136, "400 K": 0.136, "500 K": 0.137, "600 K": 0.137}}, "dielectric_response": {"method": "Perturbation theory in r²SCAN+rVV10 by our DFT code, on one shifted k-point, with the ions' part from the harmonic modes at Γ. One soft mode can dominate that part in a cell.", "known_error": "These weren't checked against measurements, and defect levels in a quenched cell's gap can inflate them. In 99 chalcogenide cells the electronic constant was a median 6% above that of a method in VASP, and the static one 9%. In this cell, the program warned that the k-points may be too few for this response.", "electronic_dielectric_constant": 7.86, "static_dielectric_constant": 12.0, "mean_born_charges_e": {"Ge": 2.21, "Se": -0.12}}, "run_times": ["r²SCAN+rVV10 relaxation, perturbation theory with a field and Allen–Feldman sums in our DFT code (100 atoms): 1,226 s on 16 vCPUs (AMD EPYC)."]}